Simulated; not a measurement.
{"formula": "AgSO3F", "space_group": "P2_1", "property": "piezoelectric response", "method": {"name": "r²SCAN, from the Berry phases and stresses of strained cells, the Born charges and the vibrations at Γ, at 0 K", "program": "dft", "known_error": "In our tests of r²SCAN on three crystals like wurtzite, d₃₃ was 2 to 20% from the measured one, and a soft crystal's coefficients, or those whose electrons' and atoms' parts largely cancel, can be much further off."}, "notes": ["The coefficients are the independent ones of one domain, in Voigt's notation, with x along a and y in the plane of a and b. e is for a held strain, and d for a free crystal. Both change sign in the inverted crystal.", "The remaining notes are on the crystal's structure and ground state.", "r²SCAN puts Cu's and Ag's filled d levels too high, so such a compound's gap is typically 0.8 to 1.5 eV too narrow, and can close."], "caution": "Some of these results are doubtful; see the notes after them.", "values": {"largest_longitudinal_e_C_per_m2": 0.11, "largest_longitudinal_d_pC_per_N": null, "largest_shear_d_pC_per_N": null, "size_of_hydrostatic_d_pC_per_N": 1.2, "largest_longitudinal_g_mV_m_per_N": 195, "largest_thickness_coupling_k2_percent": 0.8, "largest_shear_thickness_coupling_k2_percent": null, "largest_clamped_film_e31f_C_per_m2": 0.23, "largest_harvesting_figure_GPa": 0.93, "e_C_per_m2": {"e14": 0.02, "e16": 0.04, "e21": 0.04, "e22": 0.03, "e23": -0.05, "e25": 0.01, "e34": -0.13, "e36": 0.01}, "d_pC_per_N": null, "elastic_constants_GPa": {"C11": 65.5, "C12": 41.1, "C13": 22.4, "C22": 61.6, "C23": 23.2, "C33": 27.6, "C44": 5.2, "C55": 5.8, "C66": 11.7, "C15": -1.1, "C25": -2.3, "C35": -1.1, "C46": -0.2}}, "structure": {"cell": {"a": 5.402, "b": 8.205, "c": 7.57, "beta": 94.94}, "sites": [["Ag", "2a", 0.2074, 0, 0.1942], ["Ag", "2a", 0.2076, 0.5253, 0.2227], ["S", "2a", 0.2742, 0.2844, 0.6511], ["S", "2a", 0.3231, 0.7619, 0.8228], ["O", "2a", 0.0593, 0.2676, 0.7523], ["O", "2a", 0.2156, 0.6151, 0.8896], ["O", "2a", 0.2201, 0.9144, 0.8791], ["O", "2a", 0.2632, 0.4164, 0.5261], ["O", "2a", 0.4067, 0.2599, 0.1705], ["O", "2a", 0.488, 0.7646, 0.2457], ["F", "2a", 0.2396, 0.7582, 0.6177], ["F", "2a", 0.2587, 0.1233, 0.5315]], "relaxed_in": "r²SCAN", "starting_structure": "a calculated one from the Materials Project"}, "ground_state": {"method": "r²SCAN", "program": "dft", "energy_above_hull_meV_per_atom": 0, "magnetic_order": "none"}, "notes_on_the_results": {"notes": ["Strain coefficients, for a free crystal, as calculated but too unsure to count: d₁₄ = 3.3, d₁₆ = 3.9, d₂₁ = 1.2, d₂₂ = 1.0, d₂₃ = −3.4, d₂₅ = 2.5, d₃₄ = −24.7 and d₃₆ = 0.3 pC/N.", "The longitudinal e is largest in size along (x, y, z) = (−0.08, 0.55, 0.83), at −0.11 C/m². Of that, +0.08 comes from the electrons with the atoms held, and −0.19 from the atoms' shifts.", "A plate's most nearly longitudinal thickness vibration has a coupling k² of up to 0.8%, with the plate's normal along (x, y, z) = (−0.02, 0.47, 0.88). Along it, the static permittivity with the cell held is 6.0, and the stiffness against stretching is 31 GPa. A shear thickness vibration's k² is too unsure to count as a result, since a small error in the forces would change it by more than a quarter.", "In a film that its substrate holds in the plane, the transverse coefficient e₃₁,f, which is the charge on its faces for a stretch in the plane, is up to 0.23 C/m² in size, with the film's normal along (x, y, z) = (0.00, 0.37, 0.93). With that normal, e₃₁,f is +0.23 C/m² for a stretch along (x, y, z) = (0.07, 0.92, −0.37), against +0.13 for one across that. Of the +0.23, −0.11 comes from the electrons with the atoms held, and +0.34 from the atoms' shifts. The harvesting figure e₃₁,f²/ε is up to 0.93 GPa, with the normal along (x, y, z) = (0.00, 0.38, 0.92), where the film's relative permittivity is 6.2.", "The strain coefficients d are too unsure to count one by one, since together they would change by more than a quarter with C₁₁, C₂₂, … C₆₆ each 1 GPa stiffer and the vibrations stiffer by their likely error. Most of that change comes from the elastic constants. So stiffened, the largest longitudinal d would be 7.8 pC/N and the largest shear coefficient would be 17.7 pC/N. A plate's largest voltage coefficient g is less sensitive, and is 195 mV m/N in size, with the field along (x, y, z) = (−0.06, 0.59, 0.81). The hydrostatic coefficient, which is the polarisation that an equal pressure on all sides gives, is less sensitive, and is 1.2 pC/N in size. For a field along the polar axis, in whichever sense gives the larger result, the least of the three principal strain coefficients is −1.5 pC/N.", "Those oversensitive figures came out as follows: the shear k² 5.6%, the largest longitudinal d 10.7 pC/N and the largest shear coefficient 24.8 pC/N."]}, "run_times": {"this_property": ["r²SCAN DFPT Γ-point phonons, permittivity and Born charges with their ground state (24 atoms, 36 k-points, further k-points of its own for the field's response): 7 s on one H100 GPU.", "r²SCAN single point with Berry-phase polarisation, 5 runs (24 atoms, 60 k-points): 45 to 76 s each on 4 vCPUs (Intel Xeon), summing to 4.3 min.", "r²SCAN single point with Berry-phase polarisation, 4 runs (24 atoms, 60 k-points): 18 to 54 s each on 16 vCPUs (Intel Xeon), summing to 1.9 min.", "Together these used 48 vCPU-minutes and 7 s of an H100."]}}